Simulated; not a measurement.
{"title": "A matched pair for the selective deposition of Mo: MoCl₅, with no inhibitor, on Mo(110) and on chlorinated cristobalite", "precursor": "MoCl₅ [molybdenum pentachloride]", "co-reactant": "H₂ [hydrogen]", "series": ["Selective deposition: each precursor, with no inhibitor, on two surfaces. The first is bare Mo(110), and the second is α-cristobalite SiO₂(101) with 4.9 Cl per nm²", "Selective deposition: MoCl₅ [molybdenum pentachloride], with no inhibitor, on two surfaces. The first is bare Mo(110), and the second is each member in turn"], "method": "Plane-wave PAW DFT, on periodic slabs. Learned potentials quenched any glass and proposed the poses and paths, and r²SCAN+rVV10 refined the lowest, so it gives the structures, bond lengths and charges. The other functionals' energies are single points on those structures, with hybrids only where the slab has a gap. A lower pose or path may exist, and only a few sorts of first reaction were searched.", "known_errors": "Such calculations failed our test of whether they predict a measured selectivity. A kinetic rule, which we fixed beforehand, turned their energies into a call of growth on one surface, on the other, or with no selectivity. It was right for 22 of 50 published cases (44%), where always saying “no selectivity” is right for 25. Of the 25 selective cases it got 6 and had 3 backwards, and it called 9 of the other 25 selective. Where all the functionals agreed it was right for 19 of 38. On 24 further cases it got 11, as does that same guess. This tests the slabs, the energies and that rule together, and says nothing of any one energy's accuracy. The simpler comparisons of rates that are given here weren't tested themselves, and neither they nor the methods' agreement should be read as a forecast of whether or where a film grows. Each surface is one small, ideal patch, which is taken to stay as it is. A rate is that of the most reactive site that was found, however scarce, so a face with few such sites can seem as reactive as one with many. Steps, grain boundaries, dirt, later reactions, the precursor's decomposition in the gas and the growth of nuclei are left out, so a ratio of first steps' rates isn't a film's selectivity. This method's transition states missed our check against measurements: r²SCAN+rVV10 put 18 of 19, mostly of small molecules on silicon and metals, lower against the gas than experiments do, and was off by 0.38 eV on average (76% of their mean size, or 3.7 decades in a rate at 250 °C), and rev-vdW-DF2 by 0.30 eV (59%). A second check judged r²SCAN+rVV10's mean errors by pass marks that we fixed beforehand. Its measurements are mostly of small molecules, and its desorptions mostly of weakly bound ones, near 200 K. The 55 free-energy barriers to desorption from metals were 22% off, mostly too high, which passes, but is no better than guessing one value for all (rev-vdW-DF2 was 30% off, mostly too low, and misses). Without Au and Ag r²SCAN+rVV10's error is 32%, which would miss. The 31 on bare oxides and graphite were 18% off, which passes (rev-vdW-DF2 was 29% off, and misses). The 20 prefactors of desorption were 1.5 decades off, mostly too high, which only just passes, but is no better than guessing one value for all. The 16 free-energy barriers to a first reaction on metals were 26% off, mostly too low, which misses (rev-vdW-DF2 was 26% off, mostly too low, and misses). The 14 free-energy barriers to a layer's decomposition on metals were 51% off, mostly too high, which misses, and is no better than guessing one value for all (rev-vdW-DF2 was 50% off, and misses). The worst was four times too high, in a perfect layer that left its fragments no free site, and 3 more layers gave no value. The 10 chances that a precursor reacts at a collision were 4.2 decades off, too high in 8, which misses, and is no better than guessing one value for all (rev-vdW-DF2 was 4.0 decades off, too high in 8, and misses). About half of those references are our estimates from the dose that saturates a face, whereas the calculation is for its best site. The 12 chances that H₂ or CH₄ reacts at a collision with a metal were 1.6 decades off, too high in 12, which passes (rev-vdW-DF2 was 1.0 decades off, too high in 10, and passes). The 43 full layers' densities were 27% off, which misses. On metals the outcome was right for 42 of 43 molecules that react on heating, and 18 of 27 that leave whole, which misses. Another 5 of its slowest cases hadn't ended. No rate was checked for a precursor of Mo, Ru or Hf, on a native oxide, or for any precursor on a layer.", "definitions": "Energies are electronic ones, in eV, with no zero-point term. A binding energy, a top and a reaction energy count from the surface and the molecule apart, and are negative where they lie lower. A reaction's top is its highest saddle, or what stands in for one, and its products may lie higher still. Its barrier is that top above the whole molecule's bound state, as it's given. No barrier was searched between that state and the gas or a path's start, so the desorption barrier is taken as the binding's size. A reaction's values are those of the site where its path was followed, and its product may lie lower at another. A table of the fastest reaction's rates takes each method's own fastest at each temperature. A star marks what is bound to the surface, and ·H a molecule or ligand that has taken up a hydrogen.", "rates": {"about": "Rates are by transition-state theory, from each named method's energies on r²SCAN+rVV10's structures, with a value for each temperature. The spread is the range of the methods' logarithms. rev-vdW-DF2 and optB88-vdW are close kin, so their agreement shows little. Gases are ideal, with their translation, rigid rotation, symmetry number and spin. Calculated vibrations are r²SCAN+rVV10's harmonic ones, of the whole molecule and of the surface's light atoms that it engages. A small imaginary one counts as real, and any under 50 cm⁻¹ is raised to that. Estimated vibrations come from a rule of ours, which turns a gas's rigid motions into soft vibrations and is fitted to calculated ones, so their prefactors are only typical ones. On 919 calculated states, most of them outside that fit, it misses the free energy's thermal part by 12% on average (about 13-fold in a rate at 280 °C), and by far more with bulky ligands, so it's shifted to match a like calculated state where there is one. Every site is taken to cover 0.2 nm², to match the calculated one, to ignore its neighbours and to trap each molecule that strikes it while it's empty. Desorption follows from that by detailed balance. “At once” marks a constant over kT/h, about 10¹³ s⁻¹, where this theory fails and no spread is given. A reaction's rate is how fast an unreacted site is converted for good, if that were its only reaction. A product can fall back until its by-product leaves, or until a further step uses it up, which is assumed to take a second. Only the time that a site spends unreacted is counted, so a rate can exceed that step's. A reaction with no barrier, whose product lies below the bound molecule, is taken straight from the gas, with no wait as that molecule, so its rate is an upper limit. An H atom that splits off an arriving molecule on a metal is assumed not to return. The rate includes the wait for a molecule, so it can't exceed the collisions, and methods that all reach that limit may still differ on the barrier. Tunnelling, other conformers and a weakly bound molecule's free gliding are left out, so the spread isn't the whole error. These are single steps on an ideal face, and not rates of growth.", "celsius": [250, 400, 550], "pressures_Pa": {"precursor": 10, "co-reactant": 100}}, "surfaces": {"Mo(110)": {"is": "bare Mo(110)", "work_function_eV": {"r²SCAN+rVV10": 4.74}}, "chlorinated cristobalite": {"is": "α-cristobalite SiO₂(101) with 4.9 Cl per nm²", "slab's_band_edges_from_the_vacuum_eV": {"r²SCAN+rVV10": {"highest_filled": -8.57, "lowest_empty": -1.79}, "HSE06-D3(BJ)": {"highest_filled": -9.26, "lowest_empty": -1.52}}}}, "precursor_on_the_clean_surfaces": {"Mo(110)": {"cell": "1.12 nm², 64 atoms before the gas, 3×3 k-points and 510 eV", "doubts": ["Some of these results are doubtful; see the notes after them."], "whole_molecule": {"held_by": "4 bonds between its Mo and the face's Mo and 8 bonds between its Cl and the face's Mo", "shortest_distances_Å": {"its Mo to the face's Mo": 2.58, "its Cl to the face's Mo": 2.41}, "its_most_stretched_bond": "Mo–Cl, by 16%", "bader_charge_of_the_bound_molecule_e": -1.8, "binding_energy_eV": {"r²SCAN+rVV10": -6.78, "rev-vdW-DF2": -6.31, "optB88-vdW": -6.23, "spread": "0.55 eV (8%)"}, "vibrations": "calculated", "desorption": {"log10_prefactor_per_second_at_400_C": 17.4, "log10_rate_constant_per_second": {"r²SCAN+rVV10": [-46.6, -32.3, -23.3], "rev-vdW-DF2": [-42.0, -28.8, -20.4], "optB88-vdW": [-41.3, -28.2, -19.9], "spread": [5.3, 4.1, 3.4]}}}, "fastest_reaction_by_r²SCAN+rVV10_at_400_C": {"equation": "MoCl₅ → MoCl₄* + Cl*", "doubts": ["Some of these results are doubtful; see the notes after them."], "sort": "scission of its Mo–Cl bond", "bader_charge_of_the_gas's_atoms_at_its_end_e": -2.19, "reaction_energy_eV": {"r²SCAN+rVV10": -7.56, "rev-vdW-DF2": -6.98, "optB88-vdW": -6.85, "spread": "0.71 eV (9%)"}, "vibrations": "calculated", "notes_on_the_results": {"doubts": ["No barrier was found on the path to its product, so its rate is an upper limit."]}}, "log10_rate_of_the_fastest_reaction_per_site_per_second": {"r²SCAN+rVV10": [4.1, 4.1, 4.0], "rev-vdW-DF2": [4.1, 4.1, 4.0], "optB88-vdW": [4.1, 4.1, 4.0], "spread": [0.0, 0.0, 0.0]}, "notes_on_the_results": {"doubts": ["The search for poses also met a reacted state (MoCl₅ → MoCl₃* + Cl* + Cl*) at about -7.7 eV in r²SCAN+rVV10, below the bound molecule and every product on the surface that is given. No path to it is given, so the molecule may be held more firmly than these values and rates suggest."]}}, "chlorinated cristobalite": {"cell": "1.63 nm², 104 atoms before the gas, 1×1 k-points and 540 eV", "whole_molecule": {"held_by": "no bond or hydrogen bond, going by distances", "shortest_distances_Å": {"its Mo to the face's Cl": 3.36}, "bader_charge_of_the_bound_molecule_e": -0.01, "binding_energy_eV": {"r²SCAN+rVV10": -0.39, "rev-vdW-DF2": -0.32, "optB88-vdW": -0.53, "HSE06-D3(BJ)": -0.54, "spread": "0.22 eV (56%)"}, "vibrations": "calculated", "desorption": {"log10_rate_constant_per_second": {"r²SCAN+rVV10": ["at once", "at once", "at once"], "rev-vdW-DF2": ["at once", "at once", "at once"], "optB88-vdW": [12.9, "at once", "at once"], "HSE06-D3(BJ)": [12.8, "at once", "at once"]}}}, "fastest_reaction_by_r²SCAN+rVV10_at_400_C": {"equation": "MoCl₅ → MoCl₅, which only trades Cl with the face, and is left with no bond to it", "doubts": ["Some of these results are doubtful; see the notes after them."], "sort": "a reaction in which the face's Si–Cl bond parts", "lengths_at_its_top_Å": {"Si–Cl, parting": 2.82, "Cl–Si, forming": 2.24}, "bader_charge_of_the_gas's_atoms_at_its_end_e": -0.33, "barrier_eV": {"r²SCAN+rVV10": 1.39, "rev-vdW-DF2": 1.32, "optB88-vdW": 1.35, "HSE06-D3(BJ)": 1.46, "spread": "0.14 eV (10%)"}, "top_eV": {"r²SCAN+rVV10": 1.0, "rev-vdW-DF2": 1.01, "optB88-vdW": 0.82, "HSE06-D3(BJ)": 0.92, "spread": "0.19 eV (19%)"}, "reaction_energy_eV": {"r²SCAN+rVV10": -0.37, "rev-vdW-DF2": -0.35, "optB88-vdW": -0.53, "HSE06-D3(BJ)": -0.54, "spread": "0.19 eV (51%)"}, "vibrations": "calculated", "log10_prefactor_per_second_at_400_C": 11.7, "notes_on_the_results": {"doubts": ["By r²SCAN+rVV10 at 400 °C its product mostly falls back, so its rate rests on the assumed further step, and would be higher if that is quicker.", "Its product is a neutral MoCl₅ with no bond to the face, which could desorb. That wasn't calculated, so its rate isn't that of anything's staying, and leaves out any escape before that product falls back."]}}, "log10_rate_of_the_fastest_reaction_per_site_per_second": {"r²SCAN+rVV10": [-11.8, -10.6, -10.9], "rev-vdW-DF2": [-11.9, -10.8, -11.1], "optB88-vdW": [-10.0, -9.5, -10.0], "HSE06-D3(BJ)": [-11.0, -9.5, -9.9], "spread": [1.9, 1.3, 1.2]}, "other_reactions": [{"equation": "MoCl₅ → MoCl₄* + Cl*, opening one of the face's Si–O bonds", "r²SCAN+rVV10": {"top_eV": 2.81, "reaction_energy_eV": 1.44}, "notes_on_the_results": {"doubts": ["At 400 °C its product mostly falls back.", "A path with a saddle 0.20 eV lower was passed over, for its poorer product or its other stages."]}}]}}, "co_reactant_on_the_clean_surface": {"Mo(110)": {"cell": "1.12 nm², 64 atoms before the gas, 3×3 k-points and 510 eV", "whole_molecule": {"held_by": "2 bonds between its H and the face's Mo", "shortest_distances_Å": {"its H to the face's Mo": 1.88}, "its_most_stretched_bond": "H–H, by 17%", "bader_charge_of_the_bound_molecule_e": -0.17, "binding_energy_eV": {"r²SCAN+rVV10": -0.5, "rev-vdW-DF2": -0.4, "optB88-vdW": -0.35, "spread": "0.15 eV (30%)"}, "vibrations": "calculated", "desorption": {"log10_prefactor_per_second_at_400_C": 14.4, "log10_rate_constant_per_second": {"r²SCAN+rVV10": [10.2, 11.2, 11.7], "rev-vdW-DF2": [11.1, 11.9, 12.3], "optB88-vdW": [11.6, 12.3, 12.6], "spread": [1.4, 1.1, 0.9]}}}, "fastest_reaction_by_r²SCAN+rVV10_at_400_C": {"equation": "H₂ → H* + H*", "doubts": ["Some of these results are doubtful; see the notes after them."], "sort": "scission of its H–H bond", "lengths_at_its_top_Å": {"H–H, parting": 1.06}, "bader_charge_of_the_gas's_atoms_at_its_end_e": -0.98, "barrier_eV": {"r²SCAN+rVV10": 0.05, "rev-vdW-DF2": 0.07, "optB88-vdW": 0.08, "spread": "0.03 eV"}, "top_eV": {"r²SCAN+rVV10": -0.45, "rev-vdW-DF2": -0.34, "optB88-vdW": -0.27, "spread": "0.18 eV (40%)"}, "reaction_energy_eV": {"r²SCAN+rVV10": -1.62, "rev-vdW-DF2": -1.41, "optB88-vdW": -1.33, "spread": "0.29 eV (18%)"}, "vibrations": "calculated", "log10_prefactor_per_second_at_400_C": 13.0, "notes_on_the_results": {"doubts": ["By r²SCAN+rVV10 at 400 °C its H could return within a second, so its rate holds only if that H is carried off."]}}, "log10_rate_of_the_fastest_reaction_per_site_per_second": {"r²SCAN+rVV10": [6.2, 6.2, 6.1], "rev-vdW-DF2": [6.2, 6.1, 6.0], "optB88-vdW": [6.2, 6.0, 5.9], "spread": [0.0, 0.2, 0.2]}}}, "comparison": {"about": "These are calculated steps on ideal slabs, and no forecast of whether or where a film grows, even where the methods agree. A rule that we built on such steps called 22 of 50 published cases of selective deposition rightly (44%), where always saying “no selectivity” gets 25. What follows comes from the same states as the rates above. The precursor's uptake is how often an empty site gains it for at least a second. Where the bound molecule stays that long, every collision is assumed to count, less any that a calculated saddle before that state turns back. Otherwise it's the collisions times the chance of its likeliest reaction that leaves its central atom there. It has a range where a product can fall back or carry that atom off, or where the whole molecule, if it ignored its neighbours, would fill most sites but leaves within a second, as the further step that uses that state up takes a second or no time. Where r²SCAN+rVV10 has a by-product leave within that second, its calculated exit is the further step, and gives no range.", "log10_of_the_precursor's_uptake_on_Mo(110)_over_that_on_chlorinated cristobalite": {"r²SCAN+rVV10": [33.4, "27.1 to 28.3", "23.0 to 26.1"], "rev-vdW-DF2": [34.0, "27.5 to 29.2", "23.4 to 26.8"], "optB88-vdW": [32.1, "26.0 to 27.6", "22.2 to 25.5"], "spread": [1.9, 1.6, 1.3]}, "at_400_C": "By r²SCAN+rVV10, on Mo(110) the precursor binds by 6.8 eV and stays, and is assumed to be taken up at every collision, which is an upper limit, as any barrier on its way in is left out. On chlorinated cristobalite the precursor is taken up by reacting (MoCl₅ → MoCl₄* + Cl*, opening one of the face's Si–O bonds), at under 10^-10 s⁻¹. On chlorinated cristobalite that reaction may have an easier way than the one that is given, so the rate may be too low. Its calculated uptake is at least tenfold faster on Mo(110) by all 3 methods."}, "run_times": {"about": "Measured hours of all the calculations that this pair draws on, most of which other records share. A card is a GPU.", "programs": ["dft", "dft", "PET-MAD-S 1.6.0", "simple-dftd3 1.7"], "r²SCAN+rVV10": {"core_hours": 341.66}, "rev-vdW-DF2": {"core_hours": 17.55}, "optB88-vdW": {"core_hours": 20.4}, "HSE06-D3(BJ)": {"core_hours": 38.2}, "searches, and other runs": {"core_hours": 113.98, "card_hours": 0.04}}}